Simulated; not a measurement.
{"material": "amorphous SiO₂/largely crystalline HfO₂ with an oxide layer of 50% Ge and 50% V, at 3.6×10¹⁴ cations/cm²", "family": "thinner and thicker dipole layers between amorphous silica and largely crystalline hafnia", "design": {"dopant": "V", "codopant": "Ge", "share": 50, "cations": 4}, "added_cations_1e14_per_cm2": {"Ge": 1.81, "V": 1.81}, "method": "Learned potentials made this structure. NEP89 quenched the two films, and PET-MAD relaxed them, and then, with every mass set to 25 u, melted the middle of the stack at 5000 K, held it at 3200 K for 4.5 ps, cooled it to 1400 K in 9 ps and then to 100 K, and relaxed it. r²SCAN at 500 eV (PAW, Γ point, dipole correction) then relaxed it for up to 12 steps, towards 0.12 eV/Å. Atoms tagged 0 stayed where the potentials put them, and those tagged 2 moved as one body. The undoped stacks' and crystalline oxides' values were calculated beforehand in the DFT code, with the same PAW files. A threshold shift is the vacuum step of a blank, which is the same stack with a layer of HfO₂, less this stack's. The blank's layer has as many cations as this one. What HSE06 adds to the blank is taken from a blank with eight. No cell was tested for whether bonds still join the silica to the hafnia.", "check_against_measurements": "At this dose the method failed its check. With La, Al and Y, mean shifts from the blank were 0.165 V off, where predicting no shift gives 0.166, though the three came out in the measured order. From the stack with no layer, which wasn't the check's zero, they were 0.05 V off. The measured values were interpolated or scaled from other doses, and the other elements and quantities are unchecked at this one. No measured shift was compared for Ge. No measured shift was compared for V.", "limits": "There is no silicon channel, gate metal or fixed charge, and the layer was put at the interface by hand. The potentials have no explicit long-range electrostatics. PET-MAD's energies favour large dipoles more than r²SCAN's do, so it probably exaggerates differences between layers. The slab's free faces can set its gap. The melt's height is fixed by an assumed volume for each oxide, which the added thickness mostly repeats.", "note": "This is one small glass. Its step scatters from glass to glass by 0.6 to 1.2 V, depending on the layer, so only the mean of many is a prediction. A state's shares are as the DFT code divides it among the atoms, and another division would give other shares.", "zero_of_the_shifts": "The blank only adds HfO₂ to HfO₂, which should shift nothing, yet its vacuum step lies 0.21 ± 0.05 V from that of the stack with no layer, for an unknown cause. So the zero of these shifts is unsure by about that much, and those from the blank were mostly more negative than the measured ones. This layer's mean shift is negative from the blank and positive from the stack with no layer, so the calculation doesn't show which way it moves a threshold.", "threshold_shift_of_all_cells_V": {"mean": -0.14, "standard_error": 0.072, "cells": 121, "mean_from_the_stack_with_no_layer": 0.063}, "r2SCAN": {"vacuum_step_hafnia_less_silica_eV": -0.756, "slab_gap_eV": 1.821, "highest_filled_state_shares": {"O": 0.96, "Si": 0.0, "Hf": 0.04, "Ge": 0.0, "V": 0.0}, "lowest_empty_state_shares": {"O": 0.29, "Si": 0.02, "Hf": 0.01, "Ge": 0.0, "V": 0.69}, "threshold_shift_V": -0.304, "largest_force_left_eV_per_angstrom": 0.118, "dopants": {"Ge": {"effective_coordination_number": 3.96, "oxygen_bond_angstrom": 1.735, "share_of_its_oxygens_on_Si": 0.14, "share_of_its_oxygens_on_Hf": 0.71}, "V": {"effective_coordination_number": 3.75, "oxygen_bond_angstrom": 1.709, "share_of_its_oxygens_on_Si": 0.5, "share_of_its_oxygens_on_Hf": 0.38}}, "Si_O_Si_bridges": 42, "oxygens_on_one_Si": 12, "O_O_bonds": 0}, "structure_from_the_learned_potentials": {"cell_angstrom": [10.5, 10.5, 28.0], "elements": "O O Si O O O O Si Si O O Si O O O Si O O Si Si Si O O Si O O O Si O O Si Si O O O O O Si Si O O O Si Si O O Si O O Si O O O O O O O O O Si O Si Si O O O O Si Si O O Si Hf O O O Hf Hf O O O Hf O Hf O Hf Hf O O Hf Hf O O O O Hf O O O O Hf Hf O Hf Hf O O O O O O O O O Hf Hf Hf Hf O O O O O Hf O O Hf O O O O Hf O O O Hf Hf O O O Hf O O O O O Ge V O O Ge V O O O O O", "tags": "1000101110101100011011011111001100111011010100010001010111100101000010001122121211112122222221222112121221121122111212221221111111121222112212211111111111111", "positions_angstrom": [[10.145, 3.105, 9.954], [0.514, 7.755, 8.007], [7.578, 5.099, 6.045], [5.448, 2.96, 7.4], [9.485, 0.929, 11.289], [6.96, 9.418, 5.828], [9.726, 6.638, 13.849], [9.262, 4.431, 10.389], [2.821, 0.422, 9.512], [1.35, 4.02, 5.461], [1.203, 4.858, 13.653], [0.034, 3.964, 6.445], [1.373, 1.048, 10.024], [1.865, 2.426, 15.548], [3.249, 5.728, 5.691], [6.077, 6.374, 8.299], [7.47, 6.648, 5.472], [9.766, 5.817, 9.634], [10.253, 1.466, 9.958], [3.808, 7.034, 6.455], [6.215, 3.199, 10.536], [7.692, 3.938, 10.233], [5.039, 7.69, 5.627], [8.505, 0.88, 12.57], [1.216, 6.736, 11.921], [7.051, 0.184, 12.229], [1.657, 2.314, 12.92], [5.498, 7.631, 10.882], [6.71, 7.757, 7.732], [0.316, 5.029, 7.637], [5.762, 0.106, 9.692], [9.637, 10.303, 15.134], [4.504, 6.445, 7.829], [2.979, 3.756, 7.532], [8.298, 2.342, 13.274], [0.584, 0.369, 14.678], [9.659, 4.849, 11.939], [4.164, 3.02, 8.356], [0.149, 5.819, 12.79], [9.721, 8.728, 15.566], [4.05, 3.232, 5.209], [3.82, 3.694, 14.033], [5.555, 2.891, 5.793], [10.091, 7.147, 15.377], [9.461, 0.794, 8.639], [3.743, 1.508, 8.765], [9.966, 0.881, 7.11], [6.256, 1.574, 10.293], [0.534, 10.145, 6.797], [2.902, 4.169, 5.941], [2.411, 9.718, 8.537], [6.085, 6.446, 9.905], [6.595, 4.036, 5.281], [6.083, 9.046, 10.212], [0.008, 2.388, 6.833], [3.507, 6.778, 17.039], [4.15, 10.406, 10.314], [1.947, 6.156, 9.49], [8.72, 0.527, 16.254], [0.559, 6.25, 8.648], [9.084, 4.483, 5.88], [1.771, 1.366, 14.323], [1.488, 8.949, 7.451], [4.89, 3.716, 9.678], [8.576, 0.774, 6.3], [6.12, 1.372, 5.618], [6.996, 5.216, 7.581], [7.029, 0.372, 6.554], [2.537, 6.325, 10.996], [2.605, 8.134, 6.565], [6.599, 0.377, 8.179], [6.583, 7.89, 6.108], [1.96, 1.928, 17.56], [5.579, 8.738, 18.487], [6.604, 5.456, 22.783], [1.685, 0.208, 20.977], [4.442, 3.72, 18.729], [2.796, 8.955, 21.259], [5.782, 1.443, 14.29], [9.462, 3.707, 20.779], [2.535, 9.065, 16.051], [7.472, 1.885, 17.344], [8.303, 8.596, 18.716], [9.575, 3.853, 18.734], [4.161, 1.958, 22.748], [6.701, 3.317, 13.895], [0.209, 0.205, 22.365], [4.215, 0.209, 20.783], [9.41, 1.958, 22.739], [2.799, 1.958, 21.268], [8.046, 5.456, 21.256], [9.408, 5.461, 22.735], [6.605, 8.951, 22.784], [6.2, 3.155, 16.032], [1.352, 1.956, 22.791], [5.46, 0.203, 22.368], [4.212, 3.705, 20.784], [6.12, 7.339, 12.351], [8.541, 3.656, 16.921], [6.931, 3.704, 20.977], [4.504, 6.942, 18.644], [5.459, 7.203, 22.362], [3.838, 7.302, 10.981], [5.46, 3.704, 22.369], [8.047, 1.955, 21.261], [1.159, 6.769, 15.439], [3.311, 5.404, 19.25], [1.682, 3.706, 20.978], [8.138, 5.521, 18.871], [5.673, 5.267, 18.136], [9.459, 7.205, 20.772], [6.932, 0.205, 20.974], [0.268, 5.4, 18.946], [5.949, 3.528, 12.106], [4.18, 2.135, 15.537], [0.207, 3.706, 22.367], [7.144, 8.903, 17.186], [2.796, 5.458, 21.262], [1.351, 5.459, 22.785], [9.463, 0.21, 20.777], [6.569, 9.048, 14.781], [4.21, 7.204, 20.778], [6.604, 1.952, 22.788], [4.74, 0.275, 18.645], [3.787, 0.753, 16.975], [1.041, 0.204, 17.64], [9.72, 6.997, 18.665], [3.208, 1.91, 19.197], [3.936, 7.033, 14.377], [6.819, 5.274, 14.625], [3.536, 3.403, 17.032], [0.207, 7.206, 22.359], [0.742, 7.985, 18.019], [1.678, 7.206, 20.967], [4.162, 8.954, 22.734], [8.046, 8.955, 21.254], [7.244, 5.235, 16.819], [5.744, 2.133, 18.633], [6.93, 7.205, 20.966], [1.353, 8.953, 22.784], [5.894, 7.125, 14.303], [9.411, 8.957, 22.729], [4.16, 5.459, 22.739], [3.258, 0.825, 14.278], [9.155, 6.456, 16.541], [8.947, 10.303, 13.675], [1.872, 9.219, 17.693], [6.015, 10.286, 13.599], [4.734, 9.634, 12.97], [0.57, 2.728, 18.499], [2.773, 7.401, 15.624], [2.472, 3.868, 13.033], [2.877, 4.795, 11.599], [3.113, 9.104, 18.975], [8.311, 2.125, 19.087], [6.486, 7.134, 16.407], [6.328, 0.204, 17.234]]}, "structure_after_r2SCAN": {"cell_angstrom": [10.5, 10.5, 28.0], "elements": "O O Si O O O O Si Si O O Si O O O Si O O Si Si Si O O Si O O O Si O O Si Si O O O O O Si Si O O O Si Si O O Si O O Si O O O O O O O O O Si O Si Si O O O O Si Si O O Si Hf O O O Hf Hf O O O Hf O Hf O Hf Hf O O Hf Hf O O O O Hf O O O O Hf Hf O Hf Hf O O O O O O O O O Hf Hf Hf Hf O O O O O Hf O O Hf O O O O Hf O O O Hf Hf O O O Hf O O O O O Ge V O O Ge V O O O O O", "tags": "1000101110101100011011011111001100111011010100010001010111100101000010001122121211112122222221222112121221121122111212221221111111121222112212211111111111111", "positions_angstrom": [[10.176, 3.102, 9.942], [0.514, 7.755, 8.007], [7.578, 5.099, 6.045], [5.448, 2.96, 7.4], [9.634, 0.845, 11.242], [6.96, 9.418, 5.828], [9.885, 6.663, 13.808], [9.283, 4.424, 10.372], [2.845, 0.413, 9.502], [1.35, 4.02, 5.461], [1.254, 4.777, 13.572], [0.034, 3.964, 6.445], [1.417, 1.072, 9.982], [2.085, 2.355, 15.47], [3.249, 5.728, 5.691], [6.077, 6.374, 8.299], [7.47, 6.648, 5.472], [9.775, 5.82, 9.627], [10.308, 1.467, 9.924], [3.808, 7.034, 6.455], [6.248, 3.192, 10.525], [7.726, 3.919, 10.182], [5.039, 7.69, 5.627], [8.675, 0.816, 12.525], [1.295, 6.714, 11.87], [7.247, 0.105, 12.151], [1.86, 2.253, 12.842], [5.566, 7.623, 10.866], [6.71, 7.757, 7.732], [0.316, 5.029, 7.637], [5.783, 0.095, 9.689], [9.922, 10.298, 15.043], [4.504, 6.445, 7.829], [2.979, 3.756, 7.532], [8.52, 2.309, 13.16], [0.883, 0.253, 14.53], [9.684, 4.857, 11.92], [4.164, 3.02, 8.356], [0.241, 5.793, 12.736], [9.923, 8.73, 15.532], [4.05, 3.232, 5.209], [3.902, 3.74, 13.972], [5.555, 2.891, 5.793], [10.384, 7.175, 15.29], [9.461, 0.794, 8.639], [3.743, 1.508, 8.765], [9.966, 0.881, 7.11], [6.255, 1.561, 10.314], [0.534, 10.145, 6.797], [2.902, 4.169, 5.941], [2.411, 9.718, 8.537], [6.124, 6.418, 9.894], [6.595, 4.036, 5.281], [6.12, 9.035, 10.178], [0.008, 2.388, 6.833], [3.867, 6.797, 16.902], [4.173, 10.378, 10.279], [1.976, 6.158, 9.449], [9.079, 0.586, 16.165], [0.559, 6.25, 8.648], [9.084, 4.483, 5.88], [2.042, 1.305, 14.237], [1.488, 8.949, 7.451], [4.911, 3.703, 9.675], [8.576, 0.774, 6.3], [6.12, 1.372, 5.618], [6.996, 5.216, 7.581], [7.029, 0.372, 6.554], [2.608, 6.303, 10.945], [2.605, 8.134, 6.565], [6.599, 0.377, 8.179], [6.583, 7.89, 6.108], [2.293, 1.928, 17.476], [5.988, 8.748, 18.401], [7.036, 5.472, 22.661], [2.117, 0.224, 20.855], [4.797, 3.739, 18.593], [3.228, 8.971, 21.137], [5.992, 1.487, 14.084], [9.894, 3.722, 20.656], [2.915, 9.079, 15.901], [7.801, 1.925, 17.235], [8.719, 8.62, 18.642], [9.954, 3.855, 18.611], [4.594, 1.974, 22.625], [6.984, 3.333, 13.813], [0.641, 0.221, 22.242], [4.647, 0.225, 20.661], [9.842, 1.974, 22.616], [3.231, 1.974, 21.146], [8.478, 5.471, 21.133], [9.841, 5.477, 22.612], [7.037, 8.967, 22.661], [6.472, 3.072, 15.879], [1.785, 1.972, 22.669], [5.892, 0.218, 22.246], [4.644, 3.721, 20.662], [6.287, 7.329, 12.283], [8.867, 3.685, 16.795], [7.363, 3.719, 20.854], [4.866, 6.977, 18.515], [5.891, 7.219, 22.239], [3.909, 7.28, 10.965], [5.892, 3.72, 22.247], [8.48, 1.971, 21.139], [1.46, 6.845, 15.222], [3.705, 5.427, 19.118], [2.114, 3.722, 20.856], [8.536, 5.547, 18.772], [6.04, 5.294, 17.995], [9.891, 7.221, 20.65], [7.364, 0.22, 20.852], [0.667, 5.396, 18.804], [6.064, 3.558, 12.097], [4.474, 2.138, 15.426], [0.639, 3.722, 22.244], [7.558, 8.944, 17.132], [3.228, 5.474, 21.139], [1.784, 5.474, 22.663], [9.896, 0.226, 20.654], [6.662, 9.093, 14.624], [4.642, 7.219, 20.655], [7.036, 1.968, 22.665], [5.122, 0.296, 18.529], [4.137, 0.751, 16.856], [1.389, 0.195, 17.531], [10.156, 7.011, 18.574], [3.602, 1.916, 19.071], [4.239, 6.982, 14.264], [7.127, 5.276, 14.573], [3.836, 3.403, 16.916], [0.639, 7.221, 22.236], [1.16, 7.968, 17.838], [2.111, 7.222, 20.844], [4.594, 8.97, 22.611], [8.478, 8.97, 21.131], [7.655, 5.324, 16.755], [6.112, 2.167, 18.512], [7.362, 7.221, 20.844], [1.786, 8.968, 22.661], [6.187, 7.113, 14.23], [9.843, 8.972, 22.607], [4.592, 5.474, 22.617], [3.548, 0.825, 14.166], [9.548, 6.44, 16.487], [9.162, 10.271, 13.629], [2.265, 9.236, 17.547], [6.092, 10.289, 13.443], [4.852, 9.632, 12.734], [0.952, 2.717, 18.484], [3.09, 7.402, 15.498], [2.579, 3.842, 12.968], [2.957, 4.774, 11.53], [3.512, 9.115, 18.825], [8.687, 2.151, 18.961], [6.92, 7.206, 16.296], [6.704, 0.219, 17.142]]}, "run_times": ["melt and quench of 2 cells with the learned potential PET-MAD, 64 runs (157 atoms): 1,964 to 4,456 s each on 4 vCPUs (AMD EPYC, Intel Xeon).", "r²SCAN relaxation, 128 runs (157 atoms): 90 to 927 s each on 16 vCPUs (AMD EPYC, Intel Xeon).", "HSE06 single point, 4 runs (157 atoms): 409 to 701 s each on 16 vCPUs (AMD EPYC)."]}